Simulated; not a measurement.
{"formula": "CaPd3Cu8", "space_group": "P3m1", "property": "relaxed structure and formation energy", "method": {"name": "r²SCAN", "program": "dft", "known_error": "On alloys and other crystals with few anions or none in our tests, it missed measured formation enthalpies by 0.05 eV per atom and volumes by 1.5% on average. Its competing phases and elements may have used any of our builds. Put on one zero, their energies agreed within 0.13 meV per atom in nine of ten, but about one magnetic run in fifty ended in another state."}, "notes": ["A learned potential took the relaxation's first steps, and DFT finished it. No distortion of lower symmetry was looked for, except any that an order of spins or orbitals brings, so the crystal may be unstable against one.", "The hull is built from a list of measured and predicted phases of these elements, in the same method. Most of those were relaxed by a learned potential and then loosely by DFT, which in a few left the potential's cell as it was.", "In our tests the cohesive energies of 22 transition metals missed by 0.4 eV per atom on average, and a compound carries its elements' errors in proportion.", "The states at the Fermi level are averaged over about 0.1 eV.", "A label such as Pd1 counts that element's sites, in the structure's order.", "The formation energy is relative to fcc Ca, fcc Pd (ferromagnetic in r²SCAN, unlike the real metal; the moments lower that metal by about 10 meV per Pd atom) and fcc Cu.", "Our list of phases has no other structure of this formula, so none was compared."], "structure": {"cell": {"a": 4.855, "c": 7.922}, "sites": [["Ca", "1a", 0, 0, 0], ["Pd", "1a", 0, 0, 0.3821], ["Pd", "1b", "1/3", "2/3", 0.4987], ["Pd", "1b", "1/3", "2/3", 0.8597], ["Cu", "1c", "2/3", "1/3", 0.4325], ["Cu", "1c", "2/3", "1/3", 0.9329], ["Cu", "3d", 0.4968, 0.5032, 0.1941], ["Cu", "3d", 0.8348, 0.1652, 0.6756]], "relaxed_in": "r²SCAN", "before_relaxation": {"source": "a calculated one from the Alexandria database", "space_group": "P3m1", "cell": {"a": 4.924, "c": 7.996}, "sites": [["Ca", "1a", 0, 0, 0], ["Pd", "1a", 0, 0, 0.3818], ["Pd", "1b", "1/3", "2/3", 0.4994], ["Pd", "1b", "1/3", "2/3", 0.8619], ["Cu", "1c", "2/3", "1/3", 0.4329], ["Cu", "1c", "2/3", "1/3", 0.9335], ["Cu", "3d", 0.4966, 0.5034, 0.1938], ["Cu", "3d", 0.835, 0.165, 0.6763]]}}, "values": {"formation_energy_eV_per_atom": -0.125, "energy_above_hull_meV_per_atom": 87, "cohesive_energy_eV_per_atom": 3.92, "band_gap_eV": 0.0, "states_at_fermi_level_per_eV_per_atom": 0.34, "unenhanced_sommerfeld_coefficient_mJ_per_K2_per_mol_of_atoms": 0.81, "density_g_per_cm3": 8.91, "volume_Å3_per_atom": 13.48, "magnetic_order": "none", "dimensions_of_bonding": 3, "is_polar": true, "nearest_neighbours_Å": {"Cu–Cu": 2.37, "Pd–Cu": 2.71, "Ca–Cu": 2.85}, "neighbours": {"Ca": "12 Cu (3 at 2.85, 6 at 2.87 and 3 at 2.92 Å) and 4 Pd (3 at 3.02 and 1 at 3.03 Å)", "Pd1": "12 Cu (3 at 2.71, 3 at 2.83 and 6 at 2.85 Å), 3 Pd at 2.95 Å and 1 Ca at 3.03 Å", "Pd2": "12 Cu (3 at 2.78, 6 at 2.80 and 3 at 2.85 Å) and 4 Pd (1 at 2.86 and 3 at 2.95 Å)", "Pd3": "12 Cu (6 at 2.83, 3 at 2.86 and 3 at 2.98 Å), 1 Pd at 2.86 Å and 3 Ca at 3.02 Å", "Cu1": "6 Cu (3 at 2.37 and 3 at 2.39 Å) and 6 Pd (3 at 2.83 and 3 at 2.85 Å) [icosahedron]", "Cu2": "6 Cu (3 at 2.48 and 3 at 2.51 Å), 3 Ca at 2.85 Å and 3 Pd at 2.86 Å [icosahedron]", "Cu3": "6 Cu at 2.37 to 2.51 Å, 4 Pd (1 at 2.78, 2 at 2.85 and 1 at 2.98 Å) and 2 Ca at 2.87 Å [icosahedron]", "Cu4": "6 Cu at 2.39 to 2.48 Å, 5 Pd (1 at 2.71, 2 at 2.80 and 2 at 2.83 Å) and 1 Ca at 2.92 Å [icosahedron]"}, "lowest_mixture_of_other_formulas": [{"formula": "PdCu8", "space_group": "I4/mmm", "share_of_atoms": 0.75, "formation_energy_eV_per_atom": -0.045, "structure_is_from": "Alexandria"}, {"formula": "CaPd2", "space_group": "Fd-3m", "share_of_atoms": 0.25, "formation_energy_eV_per_atom": -0.716, "structure_is_from": "the Materials Project"}], "energy_above_that_mixture_meV_per_atom": 87}, "notes_on_the_results": {"notes": ["No lower state came from starting with parallel or opposed spins."]}, "run_times": {"relaxation_and_ground_state": ["The learned potential PET-MAD, first guess at the structure, which DFT may not use (12 atoms): 12 s on 4 vCPUs (Intel Xeon).", "r²SCAN single point, 10 runs (12 atoms): from 12 s (243 k-points, light settings) to 41 s (700 k-points) on 4 vCPUs, summing to 4.0 min.", "r²SCAN single point, 2 runs (24 atoms, 144 k-points, spin-polarised, light settings): 29 to 56 s each on 16 vCPUs (Intel Xeon).", "r²SCAN relaxation (12 atoms, 288 k-points, 5 steps): 18 s on 16 vCPUs (Intel Xeon).", "r²SCAN single point with band energies (12 atoms, 320 k-points, bands at 190 k-points): 24 s on 16 vCPUs (Intel Xeon).", "Together these used 51 vCPU-minutes."]}}